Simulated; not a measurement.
{"formula": "CaAl2S4", "space_group": "Fddd", "property": "orbital make-up of the electronic states", "method": {"name": "r²SCAN, with Löwdin's projections of the states", "program": "our DFT code", "known_error": "In our tests on 61 crystals, our DFT code and VASP agreed within 0.05 eV on a centre and 1 point on a share nine times in ten, but another choice of orbitals often changes a share by 10 to 60% of itself, and typically moves a centre by 0.1 eV, or by 0.3 for an early metal's d and 0.7 for a metal's p."}, "notes": ["Our DFT code projects the states on free atoms' orbitals, made orthogonal by Löwdin's method, and our own script averages over energy, so counts and shares are approximate.", "A shell's centre is the mean energy of the middle 80% of its filled states, over all its element's atoms, and its marks are the means around their 10% and 90% points. Its count includes its share of the bonds, so a formally empty shell has one too.", "Energies are from the valence-band top, and states are counted down to −17 eV. A shell may have gaps between its marks, so its centre is a mean and needn't be a level. Weight in a distant band can pull a mark far out, and the centre too.", "The shares of the highest filled and the lowest empty state are means over any states that are degenerate with them. Those within 0.3 eV can differ, since a flatter band nearby can outweigh that state.", "The rest of the states lies in shells that aren't named, such as most elements' outer s, or in no orbital, as between the atoms. Most metals' empty p shells aren't projected on, so their neighbours' counts and shares take in part of that weight.", "The empty d shell of Ca is projected on for the shares, and not for the counts.", "The d shell of Ca is wide enough to take in part of the neighbours' states, so its weight in the filled states can be too high.", "The remaining notes are on the crystal's structure and ground state.", "The gap in r²SCAN is typically 20 to 30% too narrow, by our tests."], "structure": {"origin_choice": 2, "cell": {"a": 12.084, "b": 20.072, "c": 20.233}, "sites": [["Ca", "8a", 0.125, 0.125, 0.125], ["Ca", "8b", 0.125, 0.125, 0.625], ["Ca", "16g", 0.125, 0.125, 0.3731], ["Al", "32h", 0.0841, 0.3038, 0.2499], ["Al", "32h", 0.1228, 0.2615, 0.7505], ["S", "32h", 0.001, 0.0002, 0.9155], ["S", "32h", 0.0011, 0.2503, 0.6661], ["S", "32h", 0.004, 0.3445, 0.4988], ["S", "32h", 0.0146, 0.079, 0.7509]], "relaxed_in": "r²SCAN", "starting_structure": "a calculated one from the Materials Project"}, "values": {"filled_shells": {"Al 3p": {"electrons_per_atom": 1.6, "centre_eV": null, "lower_mark_eV": null, "upper_mark_eV": -1.4}, "S 3p": {"electrons_per_atom": 4.9, "centre_eV": -1.88, "lower_mark_eV": -4.3, "upper_mark_eV": -0.5}}, "shares_within_0.3_eV_of_the_valence_band_top_percent": {"S 3p": 94, "Ca 3d": 3, "Al 3p": 1, "the rest": 3}, "shares_within_0.3_eV_of_the_conduction_band_bottom_percent": {"Ca 3d": 54, "Al 3p": 17, "S 3p": 4, "the rest": 24}, "shares_of_the_highest_filled_state_percent": {"S 3p": 96, "Ca 3d": 2, "the rest": 2}, "shares_of_the_lowest_empty_state_percent": {"Ca 3d": 56, "Al 3p": 19, "S 3p": 3, "the rest": 22}}, "ground_state": {"method": "r²SCAN", "program": "our DFT code", "energy_above_hull_meV_per_atom": 0, "magnetic_order": "none"}, "notes_on_the_results": {"notes": ["Part of Al 3p lies far down, among the s bands, which pull its lower mark down to −12.2 eV, and can pull its centre too, which comes out at −6.12 eV, so neither is given as a value."]}, "run_times": {"this_property": ["Our DFT code, r²SCAN single point with density of states, 2 runs (56 atoms, 3×3×3 k-mesh, 6×6×6 k-mesh for the density of states): 1.9 to 2.5 min each on 16 vCPUs (AMD EPYC).", "Of these, the runs added for the analysis of the shells (methods run: r²SCAN) used 31 vCPU-minutes.", "Of these, the runs added for the analysis of the band edges (methods run: r²SCAN) used 39 vCPU-minutes.", "A calculation may also rest on runs that weren't added for it."]}}